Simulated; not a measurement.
{"title": "A matched pair for the selective deposition of Ru: Ru(EtCp)₂, with BuPO₃H₂ as the inhibitor, on oxidised W and on SiOCH", "precursor": "Ru(EtCp)₂ [bis(ethylcyclopentadienyl)ruthenium]", "inhibitor": "BuPO₃H₂ [butylphosphonic acid]", "co-reactant": "H₂ [hydrogen]", "series": ["Selective deposition: Ru(EtCp)₂ [bis(ethylcyclopentadienyl)ruthenium], after BuPO₃H₂ [butylphosphonic acid], on two surfaces. The first is each member in turn, and the second is methylated amorphous SiO₂ (a model of SiOCH), with 2.8 Si–CH₃ and 1.4 OH per nm²", "Selective deposition: Ru(EtCp)₂ [bis(ethylcyclopentadienyl)ruthenium], after each inhibitor, on two surfaces. The first is amorphous WO₃ with 4.1 OH per nm² (a model of tungsten's native oxide), and the second is methylated amorphous SiO₂ (a model of SiOCH), with 2.8 Si–CH₃ and 1.4 OH per nm²"], "method": "Plane-wave PAW DFT, on periodic slabs. Learned potentials quenched any glass and proposed the poses and paths, and r²SCAN+rVV10 refined the lowest, so it gives the structures, bond lengths and charges. The other functionals' energies are single points on those structures, with hybrids only where the slab has a gap. A lower pose or path may exist, and only a few sorts of first reaction were searched. On a layer those were up to three sorts at what is left of the surface, and one attack on the inhibitor.", "known_errors": "Such calculations failed our test of whether they predict a measured selectivity. A kinetic rule, which we fixed beforehand, turned their energies into a call of growth on one surface, on the other, or with no selectivity. It was right for 22 of 50 published cases (44%), where always saying “no selectivity” is right for 25. Of the 25 selective cases it got 6 and had 3 backwards, and it called 9 of the other 25 selective. Where all the functionals agreed it was right for 19 of 38. On 24 further cases it got 11, as does that same guess. This tests the slabs, the energies and that rule together, and says nothing of any one energy's accuracy. The simpler comparisons of rates that are given here weren't tested themselves, and neither they nor the methods' agreement should be read as a forecast of whether or where a film grows. Each surface is one small, ideal patch, which is taken to stay as it is. A rate is that of the most reactive site that was found, however scarce, so a face with few such sites can seem as reactive as one with many. Steps, grain boundaries, dirt, later reactions, the precursor's decomposition in the gas and the growth of nuclei are left out, so a ratio of first steps' rates isn't a film's selectivity. This method's transition states missed our check against measurements: r²SCAN+rVV10 put 18 of 19, mostly of small molecules on silicon and metals, lower against the gas than experiments do, and was off by 0.38 eV on average (76% of their mean size, or 3.7 decades in a rate at 250 °C), and rev-vdW-DF2 by 0.30 eV (59%). A second check judged r²SCAN+rVV10's mean errors by pass marks that we fixed beforehand. Its measurements are mostly of small molecules, and its desorptions mostly of weakly bound ones, near 200 K. The 55 free-energy barriers to desorption from metals were 22% off, mostly too high, which passes, but is no better than guessing one value for all (rev-vdW-DF2 was 30% off, mostly too low, and misses). Without Au and Ag r²SCAN+rVV10's error is 32%, which would miss. The 31 on bare oxides and graphite were 18% off, which passes (rev-vdW-DF2 was 29% off, and misses). The 20 prefactors of desorption were 1.5 decades off, mostly too high, which only just passes, but is no better than guessing one value for all. The 16 free-energy barriers to a first reaction on metals were 26% off, mostly too low, which misses (rev-vdW-DF2 was 26% off, mostly too low, and misses). The 14 free-energy barriers to a layer's decomposition on metals were 51% off, mostly too high, which misses, and is no better than guessing one value for all (rev-vdW-DF2 was 50% off, and misses). The worst was four times too high, in a perfect layer that left its fragments no free site, and 3 more layers gave no value. The 10 chances that a precursor reacts at a collision were 4.2 decades off, too high in 8, which misses, and is no better than guessing one value for all (rev-vdW-DF2 was 4.0 decades off, too high in 8, and misses). About half of those references are our estimates from the dose that saturates a face, whereas the calculation is for its best site. The 12 chances that H₂ or CH₄ reacts at a collision with a metal were 1.6 decades off, too high in 12, which passes (rev-vdW-DF2 was 1.0 decades off, too high in 10, and passes). The 43 full layers' densities were 27% off, which misses. On metals the outcome was right for 42 of 43 molecules that react on heating, and 18 of 27 that leave whole, which misses. Another 5 of its slowest cases hadn't ended. No rate was checked for a precursor of Mo, Ru or Hf, on a native oxide, or for any precursor on a layer. The SiOCH slab may not be in its lowest form. ", "definitions": "Energies are electronic ones, in eV, with no zero-point term. A binding energy, a top and a reaction energy count from the surface and the molecule apart, and are negative where they lie lower. A reaction's top is its highest saddle, or what stands in for one, and its products may lie higher still. Its barrier is that top above the whole molecule's bound state, as it's given. No barrier was searched between that state and the gas or a path's start, so the desorption barrier is taken as the binding's size. A reaction's values are those of the site where its path was followed, and its product may lie lower at another. A table of the fastest reaction's rates takes each method's own fastest at each temperature. But on a layer each reaction's way in from the gas was followed too, and gives the top where it's the harder step. A layer's loss counts from the intact layer, with any co-reactant apart. It's that of one of the better-held molecules, so a weaker one may go sooner, and the last ones later. A method that has no value for it is given r²SCAN+rVV10's in the fates. Those and the uptakes are a freshly dosed layer's, before any co-reactant. A star marks what is bound to the surface, and ·H a molecule or ligand that has taken up a hydrogen.", "rates": {"about": "Rates are by transition-state theory, from each named method's energies on r²SCAN+rVV10's structures, with a value for each temperature. The spread is the range of the methods' logarithms. rev-vdW-DF2 and optB88-vdW are close kin, so their agreement shows little. Gases are ideal, with their translation, rigid rotation, symmetry number and spin. Calculated vibrations are r²SCAN+rVV10's harmonic ones, of the whole molecule and of the surface's light atoms that it engages. A small imaginary one counts as real, and any under 50 cm⁻¹ is raised to that. Estimated vibrations come from a rule of ours, which turns a gas's rigid motions into soft vibrations and is fitted to calculated ones, so their prefactors are only typical ones. On 919 calculated states, most of them outside that fit, it misses the free energy's thermal part by 12% on average (about 13-fold in a rate at 280 °C), and by far more with bulky ligands, so it's shifted to match a like calculated state where there is one. For a bulky precursor that is bonded or reacting on an insulator's layer, that shift instead comes from fits of ours to how tightly its structure is held, made on about 4,000 calculated states. With each face left out in turn, they miss those states' thermal part by 5% on average (about threefold in a rate at 250 °C). They're less sure in the most crowded states, and at a top that is no saddle. Every site is taken to cover 0.2 nm², to match the calculated one, to ignore its neighbours and to trap each molecule that strikes it while it's empty. Desorption follows from that by detailed balance. “At once” marks a constant over kT/h, about 10¹³ s⁻¹, where this theory fails and no spread is given. A reaction's rate is how fast an unreacted site is converted for good, if that were its only reaction. A product can fall back until its by-product leaves, or until a further step uses it up, which is assumed to take a second. Only the time that a site spends unreacted is counted, so a rate can exceed that step's. A reaction with no barrier, whose product lies below the bound molecule, is taken straight from the gas, with no wait as that molecule, so its rate is an upper limit. A layer's group that leaves as a molecule counts as lost only once it's in the gas. The rate includes the wait for a molecule, so it can't exceed the collisions, and methods that all reach that limit may still differ on the barrier. Tunnelling, other conformers and a weakly bound molecule's free gliding are left out, so the spread isn't the whole error. These are single steps on an ideal face, and not rates of growth.", "celsius": [150, 250, 350], "pressures_Pa": {"precursor": 10, "inhibitor": 100, "co-reactant": 100}}, "surfaces": {"oxidised W": {"is": "amorphous WO₃ with 4.1 OH per nm² (a model of tungsten's native oxide)", "note": "This is one patch of 1.5 nm² of one glass, whose sites differ from each other and from other patches'. All of its W is W(VI), where a real native oxide has lower oxides and the metal beneath it, which can take or give electrons.", "slab's_band_edges_from_the_vacuum_eV": {"r²SCAN+rVV10": {"highest_filled": -8.19, "lowest_empty": -5.36}, "HSE06-D3(BJ)": {"highest_filled": -8.97, "lowest_empty": -5.14}}}, "SiOCH": {"is": "methylated amorphous SiO₂ (a model of SiOCH), with 2.8 Si–CH₃ and 1.4 OH per nm²", "note": "This is one patch of 1.5 nm² of one glass, whose sites differ from each other and from other patches'. It has strained small rings, and hollows about 5 Å deep. Its methyls are all on top, where a real low-k film also has them inside, and often pores.", "slab's_band_edges_from_the_vacuum_eV": {"r²SCAN+rVV10": {"highest_filled": -7.73, "lowest_empty": -1.43}, "HSE06-D3(BJ)": {"highest_filled": -8.57, "lowest_empty": -1.24}}}}, "precursor_on_the_clean_surfaces": {"SiOCH": {"whole_molecule": {"shortest_distances_Å": {"its C to the face's H": 2.1}, "bader_charge_of_the_bound_molecule_e": 0.03, "binding_energy_eV": {"r²SCAN+rVV10": -0.84, "rev-vdW-DF2": -0.77, "optB88-vdW": -1.1, "HSE06-D3(BJ)": -0.97, "ωB97M-V": -0.9, "spread": "0.33 eV (39%)"}, "vibrations": "calculated", "desorption": {"log10_prefactor_per_second_at_250_C": 17.3, "log10_rate_constant_per_second": {"r²SCAN+rVV10": [8.6, 10.3, 11.4], "rev-vdW-DF2": [9.3, 10.9, 11.9], "optB88-vdW": [5.5, 7.8, 9.3], "HSE06-D3(BJ)": [7.0, 9.0, 10.3], "ωB97M-V": [7.8, 9.6, 10.8], "spread": [3.8, 3.1, 2.6]}}}, "fastest_reaction_by_r²SCAN+rVV10_at_250_C": {"equation": "O–H* + Ru(EtCp)₂ → O–Ru(EtCp)* + EtCpH", "doubts": ["Some of these results are doubtful; see the notes after them."], "sort": "exchange of its EtCp with the face's O–H", "lengths_at_its_top_Å": {"O–H, parting": 1.24, "H–C, forming": 1.35, "Ru–O, forming": 2.17}, "reaction_energy_with_the_by_product_in_the_gas_eV": {"r²SCAN+rVV10": 1.98, "rev-vdW-DF2": 1.89, "optB88-vdW": 1.57, "HSE06-D3(BJ)": 1.96, "ωB97M-V": 2.02, "spread": "0.45 eV (23%)"}, "desorption_barrier_of_the_by_product_eV": {"r²SCAN+rVV10": 1.73, "rev-vdW-DF2": 1.62, "optB88-vdW": 1.71, "HSE06-D3(BJ)": 1.57, "ωB97M-V": 1.57, "spread": "0.16 eV (9%)"}, "vibrations": "calculated", "log10_prefactor_per_second_at_250_C": 12.2, "notes_on_the_results": {"doubts": ["A stretch of its way has no located saddle, and a higher one may lie there."]}}}}, "inhibitor_on_the_clean_surfaces": {"oxidised W": {"cell": "1.46 nm², 105 atoms before the gas, 1×1 k-points and 540 eV", "doubts": ["Some of these results are doubtful; see the notes after them."], "whole_molecule": {"shortest_distances_Å": {"its O to the face's H": 1.35, "its H to the face's O": 1.68, "its P to the face's H": 2.57}, "its_most_stretched_bond": "O–H, by 3%", "bader_charge_of_the_bound_molecule_e": 0.07, "binding_energy_eV": {"r²SCAN+rVV10": -1.66, "rev-vdW-DF2": -1.57, "optB88-vdW": -1.75, "HSE06-D3(BJ)": -1.62, "ωB97M-V": -1.56, "spread": "0.19 eV (11%)"}, "vibrations": "calculated", "desorption": {"log10_prefactor_per_second_at_250_C": 19.9, "log10_rate_constant_per_second": {"r²SCAN+rVV10": [0.2, 4.0, 6.5], "rev-vdW-DF2": [1.2, 4.8, 7.2], "optB88-vdW": [-0.9, 3.1, 5.8], "HSE06-D3(BJ)": [0.6, 4.3, 6.8], "ωB97M-V": [1.3, 4.9, 7.3], "spread": [2.2, 1.8, 1.5]}}}, "fastest_reaction_by_r²SCAN+rVV10_at_250_C": {"equation": "OH* + BuPO₃H₂ → O₂P(OH)Bu* + H₂O", "doubts": ["Some of these results are doubtful; see the notes after them."], "sort": "condensation of its O–H with the face's O–H group", "lengths_at_its_top_Å": {"O–H, parting": 1.23, "H–O, forming": 1.18, "W–O, forming": 2.08}, "reaction_energy_with_the_by_product_in_the_gas_eV": {"r²SCAN+rVV10": -1.16, "rev-vdW-DF2": -1.09, "optB88-vdW": -1.28, "HSE06-D3(BJ)": -1.42, "ωB97M-V": -1.17, "spread": "0.33 eV (28%)"}, "vibrations": "calculated and estimated", "log10_prefactor_per_second_at_250_C": 12.0, "notes_on_the_results": {"doubts": ["A constrained structure stands in for its transition state, so its rate is rough."]}}, "other_reactions": [{"equation": "BuPO₃H₂ → PC₄H₁₁O₃(H)*, with what it took from the face in brackets", "notes_on_the_results": {"doubts": ["No barrier was found.", "At 250 °C its product mostly falls back."]}}, {"equation": "BuPO₃H₂ → O₂P(OH)Bu* + H*, by O–H scission", "doubts": ["Some of these results are doubtful; see the notes after them."], "notes_on_the_results": {"doubts": ["At 250 °C its product mostly falls back.", "Another proposed path, which might be lower, came to nothing in DFT.", "Its product is only a shoulder just past the saddle, and no settled form of it was found."]}}], "notes_on_the_results": {"doubts": ["D3's coefficients for W switch near these structures, by a step of about 0.13 eV for each such atom, so HSE06-D3(BJ)'s values are less sure."]}}, "SiOCH": {"whole_molecule": {"shortest_distances_Å": {"its O to the face's H": 1.67, "its H to the face's O": 1.85}, "bader_charge_of_the_bound_molecule_e": 0.0, "binding_energy_eV": {"r²SCAN+rVV10": -1.29, "rev-vdW-DF2": -1.19, "optB88-vdW": -1.42, "HSE06-D3(BJ)": -1.35, "ωB97M-V": -1.29, "spread": "0.23 eV (18%)"}, "vibrations": "calculated", "desorption": {"log10_prefactor_per_second_at_250_C": 19.5, "log10_rate_constant_per_second": {"r²SCAN+rVV10": [5.1, 7.9, 9.7], "rev-vdW-DF2": [6.4, 8.9, 10.6], "optB88-vdW": [3.6, 6.6, 8.7], "HSE06-D3(BJ)": [4.4, 7.3, 9.3], "ωB97M-V": [5.1, 7.9, 9.7], "spread": [2.8, 2.3, 1.9]}}}, "fastest_reaction_by_r²SCAN+rVV10_at_250_C": {"equation": "OH* + BuPO₃H₂ → O₂P(OH)Bu* + H₂O", "sort": "condensation of its O–H with the face's O–H group", "lengths_at_its_top_Å": {"O–H, parting": 1.62, "Si–O, parting": 2.16, "H–O, forming": 1.0, "Si–O, forming": 1.68}, "reaction_energy_with_the_by_product_in_the_gas_eV": {"r²SCAN+rVV10": -0.32, "rev-vdW-DF2": -0.29, "optB88-vdW": -0.45, "HSE06-D3(BJ)": -0.42, "ωB97M-V": -0.37, "spread": "0.16 eV (50%)"}, "the_same_with_the_product_settled_to_a_lower_form_which_the_rates_do_not_use_eV": {"r²SCAN+rVV10": -0.58, "rev-vdW-DF2": -0.48, "optB88-vdW": -0.74, "HSE06-D3(BJ)": -0.67, "ωB97M-V": -0.69, "spread": "0.26 eV (45%)"}, "desorption_barrier_of_the_by_product_eV": {"r²SCAN+rVV10": 0.53, "rev-vdW-DF2": 0.46, "optB88-vdW": 0.53, "HSE06-D3(BJ)": 0.48, "ωB97M-V": 0.5, "spread": "0.07 eV (13%)"}, "vibrations": "calculated", "log10_prefactor_per_second_at_250_C": 11.7}, "other_reactions": [{"equation": "BuPO₃H₂ → O₂P(OH)Bu* + H*, by O–H scission, opening one of the face's Si–O bonds", "notes_on_the_results": {"doubts": ["At 250 °C its product mostly falls back.", "A path with a saddle 0.29 eV lower was passed over, for its poorer product or its other stages."]}}]}}, "inhibitor_layers": {"oxidised W": {"form": "a layer of PC₄H₁₀O₃ from BuPO₃H₂, held by O–W bonds, in place of some of the face's OH (BuPO₃H₂ + OH* → PC₄H₁₀O₃* + H₂O)", "doubts": ["Some of these results are doubtful; see the notes after them."], "molecules_in_the_cell": 2, "molecules_per_nm2": 1.4, "height_Å": 3.4, "bonds_to_the_face": {"O–W": {"for_each_molecule": 1.0, "mean_Å": 1.94}}, "hydrogen_bonds": {"the face's O–H to its O": {"for_each_molecule": 1.5, "mean_Å": 1.56}, "its O–H to the face's O": {"for_each_molecule": 1.0, "mean_Å": 1.88}}, "share_of_the_face_hidden_from_above": 0.56, "widest_opening_from_above_Å": 5.3, "widest_opening_with_one_missing_Å": 8.0, "face's_protons_left_in_the_cell": {"O–H": 4}, "energy_of_adding_the_first_eV": {"r²SCAN+rVV10": -1.2, "rev-vdW-DF2": -1.11, "optB88-vdW": -1.31, "HSE06-D3(BJ)": -1.25, "ωB97M-V": -1.2, "spread": "0.20 eV (17%)"}, "loss_by_heat": {"equation": "C₄H₁₀O₃P* + H* → BuPO₃H₂", "doubts": ["Some of these results are doubtful; see the notes after them."], "note": "In r²SCAN+rVV10 its top is crossed far faster than this, and the rate is set by the escape of what leaves.", "reaction_energy_with_the_by_product_adsorbed_eV": {"r²SCAN+rVV10": 0.15, "rev-vdW-DF2": 0.14, "optB88-vdW": 0.14, "HSE06-D3(BJ)": 0.17, "ωB97M-V": 0.18, "spread": "0.04 eV (27%)"}, "reaction_energy_with_the_by_product_in_the_gas_eV": {"r²SCAN+rVV10": 2.6, "rev-vdW-DF2": 2.37, "optB88-vdW": 2.67, "HSE06-D3(BJ)": 2.63, "ωB97M-V": 2.66, "spread": "0.30 eV (12%)"}, "vibrations": "calculated", "log10_rate_per_molecule_per_second": {"r²SCAN+rVV10": [-8.9, -3.2, 0.7], "rev-vdW-DF2": [-6.3, -1.0, 2.5], "optB88-vdW": [-9.7, -3.9, 0.1], "HSE06-D3(BJ)": [-9.3, -3.5, 0.4], "ωB97M-V": [-9.7, -3.8, 0.2], "spread": [3.4, 2.9, 2.4]}, "notes_on_the_results": {"doubts": ["D3's coefficients for W switch near these structures, by a step of about 0.13 eV for each such atom, so HSE06-D3(BJ)'s values are less sure."]}}, "loss_by_H₂": {"equation": "C₄H₁₀O₃P* + H₂ → BuPO₃H₂ + H*", "doubts": ["Some of these results are doubtful; see the notes after them."], "reaction_energy_with_the_by_product_in_the_gas_eV": {"r²SCAN+rVV10": 2.51, "rev-vdW-DF2": 2.35, "optB88-vdW": 2.65, "HSE06-D3(BJ)": 2.29, "ωB97M-V": 2.27, "spread": "0.38 eV (15%)"}, "vibrations": "calculated", "log10_rate_per_molecule_per_second": {"r²SCAN+rVV10": [-22.5, -17.6, -14.2], "rev-vdW-DF2": [-22.2, -17.3, -14.0], "optB88-vdW": [-22.9, -17.9, -14.5], "HSE06-D3(BJ)": [-22.4, -17.5, -14.2], "ωB97M-V": [-25.4, -20.0, -16.2], "spread": [3.2, 2.7, 2.2]}, "notes_on_the_results": {"doubts": ["Another proposed path, which might be lower, came to nothing in DFT.", "D3's coefficients for W switch near these structures, by a step of about 0.13 eV for each such atom, so HSE06-D3(BJ)'s values are less sure."]}}, "notes_on_the_results": {"doubts": ["The layer that we call full hides 56% of the face, not counting the face's own groups, and has an opening 5.3 Å wide. One more molecule can be added, and only our criterion on its energy stops the layer there.", "D3's coefficients for W switch near these structures, by a step of about 0.13 eV for each such atom, so HSE06-D3(BJ)'s values are less sure."]}}, "SiOCH": {"form": "a layer of PC₄H₁₀O₃ from BuPO₃H₂, held by O–Si bonds, in place of some of the face's OH (BuPO₃H₂ + OH* → PC₄H₁₀O₃* + H₂O)", "doubts": ["Some of these results are doubtful; see the notes after them."], "molecules_in_the_cell": 1, "molecules_per_nm2": 0.7, "height_Å": 2.3, "bonds_to_the_face": {"O–Si": {"for_each_molecule": 1.0, "mean_Å": 1.64}}, "share_of_the_face_hidden_from_above": 0.27, "widest_opening_from_above_Å": 8.3, "face's_protons_left_in_the_cell": {"O–H": 1}, "energy_of_adding_the_first_eV": {"r²SCAN+rVV10": -0.58, "rev-vdW-DF2": -0.48, "optB88-vdW": -0.73, "HSE06-D3(BJ)": -0.67, "ωB97M-V": -0.69, "spread": "0.25 eV (43%)"}, "loss_by_H₂": {"equation": "C₄H₁₀O₃P* + H₂ → BuPO₃H₂ + H*", "reaction_energy_with_the_by_product_in_the_gas_eV": {"r²SCAN+rVV10": 1.68, "rev-vdW-DF2": 1.48, "optB88-vdW": 1.78, "HSE06-D3(BJ)": 1.64, "ωB97M-V": 1.73, "spread": "0.30 eV (18%)"}, "vibrations": "calculated", "log10_rate_per_molecule_per_second": {"r²SCAN+rVV10": [-16.1, -12.4, -9.9], "rev-vdW-DF2": [-15.3, -11.8, -9.4], "optB88-vdW": [-17.2, -13.3, -10.7], "HSE06-D3(BJ)": [-16.0, -12.4, -9.9], "ωB97M-V": [-18.9, -14.7, -11.9], "spread": [3.6, 2.9, 2.5]}}, "notes_on_the_results": {"doubts": ["The layer that we call full hides 27% of the face, not counting the face's own groups, and has an opening 8.3 Å wide. Molecules in another form might fill that."]}}}, "precursor_on_a_full_layer": {"oxidised W": {"note": "These take the layer as given, though r²SCAN+rVV10 doesn't show it to stay at 350 °C.", "cell": "1.46 nm², with 137 atoms in the slab and its layer, 1×1 k-points and a cutoff of 540 eV", "doubts": ["Some of these results are doubtful; see the notes after them."], "not_searched": ["The clean face's reaction Ru(EtCp)₂ → Ru(EtCp)* + EtCp* wasn't searched here.", "The clean face's reaction Ru(EtCp)₂ → C₁₄H₁₇Ru* + H*, by C–H scission wasn't searched here."], "whole_molecule": {"shortest_distances_Å": {"its H to the face's O": 2.32}, "height_of_its_Ru_above_the_undisturbed_layer's_highest_heavy_atom_Å": 0.4, "bader_charge_of_the_bound_molecule_e": 0.11, "binding_energy_eV": {"r²SCAN+rVV10": -0.95, "rev-vdW-DF2": -0.86, "optB88-vdW": -1.23, "HSE06-D3(BJ)": -1.04, "spread": "0.37 eV (39%)"}, "vibrations": "estimated", "desorption": {"log10_prefactor_per_second_at_250_C": 18.2, "log10_rate_constant_per_second": {"r²SCAN+rVV10": [7.0, 9.2, 10.6], "rev-vdW-DF2": [8.0, 10.0, 11.3], "optB88-vdW": [3.6, 6.4, 8.3], "HSE06-D3(BJ)": [5.9, 8.3, 9.9], "spread": [4.4, 3.6, 3.0]}}}, "other_reactions": [{"equation": "[C₄H₉O₃P]H* + Ru(EtCp)₂ → [C₄H₉O₃P]Ru(EtCp)* + EtCpH, where the inhibitor's group is in square brackets", "r²SCAN+rVV10": {"reaction_energy_with_the_by_product_in_the_gas_eV": 1.77}}], "notes_on_the_results": {"doubts": ["D3's coefficients for W switch near these structures, by a step of about 0.13 eV for each such atom, so HSE06-D3(BJ)'s values are less sure."]}}}, "precursor_on_a_layer_with_one_molecule_missing": {"SiOCH": "The cell holds one molecule, so this is the clean surface."}, "comparison": {"about": "These are calculated steps on ideal slabs, and no forecast of whether or where a film grows, even where the methods agree. A rule that we built on such steps called 22 of 50 published cases of selective deposition rightly (44%), where always saying “no selectivity” gets 25. What follows comes from the same states as the rates above. The precursor's uptake is how often an empty site gains it for at least a second. Where the bound molecule stays that long, every collision is assumed to count, less any that a calculated saddle before that state turns back. Otherwise it's the collisions times the chance of its likeliest reaction that leaves its central atom there. It has a range where a product can fall back or carry that atom off, or where the whole molecule, if it ignored its neighbours, would fill most sites but leaves within a second, as the further step that uses that state up takes a second or no time. Where r²SCAN+rVV10 has a by-product leave within that second, its calculated exit is the further step, and gives no range. By our own criterion the inhibitor stays where a lone molecule takes the layer's form within 100 s at 100 Pa, and then can't return to the gas within a second. A form that loses an H to a metal, or an acidic one to a bare metallic nitride's N or a metal's adsorbed O (whose hop to the metal is assumed), stays instead unless it's over 0.2 eV uphill in free energy, with that H adsorbed or gone as H₂ at 0.1 Pa, and always where we lack the H's energy. The layer is then taken to be complete, unless heat removes one of its molecules, or takes one over the top of a scission on a metal (other than a β hydrogen's), within a second, which may only thin it, and the precursor then has no rate. Nor has it where a form that wouldn't last crosses such a top, or loses one of two fragments other than H, sooner than it returns to the gas. Otherwise, where no form stays the surface is taken to be clean, though a few molecules may still break there, and where only another form does, whose layer wasn't calculated, the precursor has no rate. A layer is full by our own cut-off on what a further molecule gains, and a missing molecule's site is as it was before the inhibitor came. Further bonds, cross-links and reactions of a molecule's leftover ligands are left out, and only a few sorts of loss were searched. A form that has given off a by-product is assumed not to return, though on a hydroxylated oxide it might, by taking a neighbouring OH's proton.", "the_inhibitor's_fate": {"oxidised W": {"r²SCAN+rVV10": ["stays", "stays", "thins or decomposes"], "rev-vdW-DF2": ["stays", "stays", "thins or decomposes"], "optB88-vdW": ["stays", "stays", "thins or decomposes"], "HSE06-D3(BJ)": ["stays", "stays", "thins or decomposes"], "ωB97M-V": ["stays", "stays", "thins or decomposes"]}, "SiOCH": {"note": "These leave out its decomposition, which has no calculated rate.", "r²SCAN+rVV10": ["stays", "stays", "stays"], "rev-vdW-DF2": ["stays", "stays", "stays"], "optB88-vdW": ["stays", "stays", "stays"], "HSE06-D3(BJ)": ["stays", "stays", "stays"], "ωB97M-V": ["stays", "stays", "stays"]}}, "log10_of_the_precursor's_uptake_on_oxidised W_over_that_on_SiOCH": {"without the inhibitor": {"r²SCAN+rVV10": ["8.9 to 12.9", 10.7, 9.1], "rev-vdW-DF2": ["8.9 to 11.8", 9.6, 8.2], "optB88-vdW": ["7.3 to 18.1", 9.1, 7.7], "HSE06-D3(BJ)": ["10.0 to 13.4", 10.9, 9.3], "spread": [6.3, 1.8, 1.6]}}, "at_250_C": {"the inhibitor": "By r²SCAN+rVV10, on oxidised W the inhibitor stays, and on SiOCH it stays. On oxidised W the inhibitor's own barrier is rough, as its top is no saddle. On oxidised W one more molecule would still lower the free energy, by about 0.4 eV, so a real layer may be denser, and may block better. On oxidised W the layer that we call full hides only 56% of the face, not counting any groups of the face's own. On SiOCH the layer that we call full hides only 27% of the face, not counting any groups of the face's own. On SiOCH no rate is given for the layer's loss by heat.", "without the inhibitor": "By r²SCAN+rVV10, on oxidised W the precursor is taken up by reacting (O–H* + Ru(EtCp)₂ → O–Ru(EtCp)* + EtCpH), at about 10^-4 s⁻¹. On oxidised W that reaction may have an easier way than the one that is given, so the rate may be too low. On SiOCH the precursor is taken up by reacting (O–H* + Ru(EtCp)₂ → O–Ru(EtCp)* + EtCpH), at under 10^-10 s⁻¹. On SiOCH part of that reaction's way has no calculated top, so the rate may be too high. Its calculated uptake is at least tenfold faster on oxidised W by all 4 methods."}}, "run_times": {"about": "Measured hours of all the calculations that this pair draws on, most of which other records share. A card is a GPU.", "programs": ["dft", "dft", "PET-MAD-S 1.6.0", "dft-python", "simple-dftd3 1.7"], "r²SCAN+rVV10": {"core_hours": 1570.54, "card_hours": 0.06}, "rev-vdW-DF2": {"core_hours": 44.46}, "optB88-vdW": {"core_hours": 37.5}, "HSE06-D3(BJ)": {"core_hours": 144.83, "card_hours": 0.26}, "ωB97M-V": {"core_hours": 334.32, "card_hours": 0.41}, "searches, and other runs": {"core_hours": 762.95, "card_hours": 0.41}}}